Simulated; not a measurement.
{"formula": "CdCr2S4", "space_group": "Fd-3m", "property": "the electronic and static permittivities, Born charges and optical vibrations at Γ", "method": {"name": "the dielectric response, starting from the crystal as relaxed in PBE", "program": "our DFT code", "run_in": "PBE", "as_run": ["Our DFT code calculated the response to a field and the vibrations at Γ by perturbation theory in PBE, for the relaxed crystal, in its magnetic order. The k-mesh may be coarse for the vibrations. It wasn't refined further, since a small error in their forces would change the static permittivity by under 4%."], "by_quantity": ["birefringence: PBE, of the electrons alone, at long wavelengths; in size", "refractive index: PBE, of the electrons alone, at long wavelengths"], "in_general": "Perturbation theory gives the electronic permittivity and, except in most magnets, the Born charges. Where it can't take the ground state's functional, another stands in. Harmonic vibrations give the ions' part. Against measurements, r²SCAN's electronic permittivity was typically 5% off (HSE06's 2%), at worst 31% high or 66% low, and the top frequency 3%. Across 120 crystals, r²SCAN's static permittivity was typically 4% off below 20, and 21% above. Our DFT code gives the electrons' response and force constants. A repeat uses VASP. Our own scripts take slopes where runs give only forces or Berry phases, impose symmetry and sum rules, find the modes, and apply Gonze and Lee's formulas.", "caveats": ["In our tests r²SCAN's ε∞ was 7% above measurement in GaAs, but 29% in Cu₂O, whose band edge has d states."]}, "caution": "Some of these results are doubtful; see the notes after them.", "structure": {"origin_choice": 2, "cell": {"a": 10.309}, "sites": [["Cd", "8a", 0.125, 0.125, 0.125], ["Cr", "16d", 0.5, 0.5, 0.5], ["S", "32e", 0.266, 0.266, 0.266]], "relaxed_in": "PBE", "starting_structure": "a measured one from the Crystallography Open Database"}, "values": {"electronic_permittivity": 10.16, "static_permittivity": 13.4, "refractive_index": 3.188, "birefringence": 0, "lowest_optical_vibration_at_Γ_in_cm⁻¹": 92, "highest_vibration_at_Γ_without_the_longitudinal_shift_in_cm⁻¹": 367, "highest_vibration_at_Γ_with_the_longitudinal_shift_in_cm⁻¹": 367}, "notes_on_the_results": {"notes": ["Our DFT code calculated the response to a field and the vibrations at Γ by perturbation theory in PBE, for the relaxed crystal, in its magnetic order. The k-mesh may be coarse for the vibrations. It wasn't refined further, since a small error in their forces would change the static permittivity by under 4%.", "Electronic permittivity ε∞, with the ions held: 10.16. Well below the gap and above the vibrations, the mean gives a refractive index of 3.188. In PBE, whose gaps are usually too narrow, the least direct gap is only 0.86 eV, so the index and the figures that follow from it may be too large. In our tests r²SCAN's ε∞ was 7% above measurement in GaAs, but 29% in Cu₂O, whose band edge has d states.", "Born charges in e, as means over directions: Cd +2.31, Cr +2.23 (principal values +1.40, +1.40 and +3.90), S −1.69.", "Static permittivity, with the ions free and the cell held: 13.4. Of the 3.19 that the ions add to the mean, 1.92 comes from the vibration at 299 cm⁻¹ (kinetic energy 51% Cr and 49% S), 0.68 from that at 99 cm⁻¹ (54% Cd, 23% Cr and 23% S) and 0.35 from that at 345 cm⁻¹ (66% S and 33% Cr). The polar vibrations' mean frequency, weighted by what each adds and taken over inverse squares, is 180 cm⁻¹.", "Optical vibrations at Γ, without the longitudinal shift, in cm⁻¹: 92 (×3), 99* (×3), 125 (×3), 199 (×2), 221 (×3), 234* (×3), 241 (×2), 262 (×3), 279 (×3), 280 (×2), 294, 299* (×3), 324 (×3), 345* (×3), 357, 367. Those marked * are infrared-active. The lowest one's kinetic energy is 93% Cd, and the highest one's 100% S. With the field that a long polar wave brings, the polar vibrations reach 356 cm⁻¹ at most, so the highest frequency is still the 367 of one that isn't polar."], "on_the_method": {"caveats": ["In PBE, whose gaps are usually too narrow, the least direct gap is only 0.86 eV, so the index and the figures that follow from it may be too large."]}}, "run_times": {"this_calculation": ["Our DFT code, PBE DFPT Γ-point phonons, permittivity and Born charges with their ground state (14 atoms, 5×5×5 k-mesh, 10×10×10 k-mesh for the field's response in a reduced basis, spin-polarised): 3.0 min on 16 vCPUs (AMD EPYC)."]}}